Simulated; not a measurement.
{"formula": "Nd(SO4)(OH)", "space_group": "P2_1/c", "property": "point defect", "of": {"defect": "N on O's site", "site": ["O", "4e", 0.198, 0.0687, 0.9488]}, "method": {"name": "r²SCAN supercell at one k-point, searched from several starting structures in PBEsol, relaxed in VASP, given its energies by single points in our DFT code, corrected for its size, and set against HSE06's band edges", "program": "VASP 6.6.1 for the supercells' structures, with our DFT code for their energies, our DFT code for the band edges and the permittivity, and pydefect 0.10.1 for the correction", "known_error": "Twenty-four acceptors' levels were 0.26 eV from measured ones on average, and mostly too deep; formation energies were 0.5 eV off for Schottky and Frenkel pairs, nearly all in halides, and a like calculation of neutral oxygen vacancies was 0.8 eV off. All those tests but the oxygen vacancies' had VASP's energies for the supercells, and not our DFT code's. The cells weren't relaxed again in our DFT code, which would usually change the energies only slightly. A capture's relaxation and emission peak are more sensitive to that."}, "notes": ["Aligned by the mean electrostatic potential, HSE06's valence-band top lies 0.83 eV below r²SCAN's, and its conduction-band bottom 0.35 eV above r²SCAN's, whose gap is 6.21 eV with the supercell's settings. The 4f electrons of Nd are held in the core, so any band edge, level or trapping that they would bring is left out. Unless it is said below, a deep level stays put while those edges move, so its depth changes by that edge's shift.", "The remaining notes are on the crystal's structure and ground state.", "Nd is calculated as trivalent, with its 4f electrons held in the core, so their moment and levels are left out. Its PAW file is pslibrary's, regenerated with an added f projector that was set by agreement with VASP.", "The gap in r²SCAN is usually too narrow, but the 4f levels that are left out, above all Pr's and Tb's, can really lie inside a wide gap, and make the real one narrower still."], "caution": "Some of these results are doubtful; see the notes after them.", "values": {"host_band_gap_eV": 7.38, "stable_charges": [3, 2, 1, 0, -1], "transition_levels": [{"charges": "+3/+2", "above_valence_band_eV": null, "below_conduction_band_eV": null}, {"charges": "+2/+1", "above_valence_band_eV": 1.83, "below_conduction_band_eV": 5.56}, {"charges": "+1/0", "above_valence_band_eV": 1.86, "below_conduction_band_eV": 5.52}, {"charges": "0/-1", "above_valence_band_eV": 2.83, "below_conduction_band_eV": 4.56}], "formation_energy_with_fermi_level_at_valence_band_top_eV": {"+3": null, "+2": -0.11, "+1": null, "0": 3.58, "-1": 6.41}, "formation_energy_with_fermi_level_in_mid_gap_eV": 2.72, "growth_for_these_energies": {"favours_the_defect": "most", "chemical_potentials_from_elements_at_0_K_eV": {"N": -1.03, "O": -2.21}, "in_equilibrium_with": ["H₂ gas at 1000 K and 1 bar", "N₂ gas at 1000 K and 1 bar", "elemental S", "solid Nd₂O₂(SO₄) (structure by analogy)"]}, "unpaired_electrons": {"+3": null, "+2": 1, "+1": null, "0": 1, "-1": 0}, "capture_of_a_carrier": {"charge_before": 0, "captures": "electron", "zero_phonon_line_eV": 4.56, "relaxation_energy_eV": 1.4, "mean_phonon_energy_meV": 85, "huang_rhys_factor": 16.4, "classical_barrier_to_nonradiative_capture_eV": 1.79, "emission_peak_if_radiative_eV": 3.16, "emission_width_at_300_K_eV": 0.84}}, "structure": {"cell": {"a": 4.491, "b": 12.491, "c": 7.043, "beta": 111.34}, "sites": [["Nd", "4e", 0.1642, 0.0644, 0.3019], ["H", "4e", 0.2101, 0.6543, 0.9742], ["S", "4e", 0.4052, 0.1455, 0.8869], ["O", "4e", 0.198, 0.0687, 0.9488], ["O", "4e", 0.2278, 0.2455, 0.8185], ["O", "4e", 0.2363, 0.5852, 0.0413], ["O", "4e", 0.3014, 0.6654, 0.4386], ["O", "4e", 0.4717, 0.0963, 0.7157]], "relaxed_in": "r²SCAN", "starting_structure": "a measured one from the Crystallography Open Database"}, "ground_state": {"method": "r²SCAN", "program": "our DFT code", "energy_above_hull_meV_per_atom": 0, "magnetic_order_without_4f_moments": "none"}, "notes_on_the_results": {"notes": ["Charges from +3 to −1 were calculated, in a supercell of 128 atoms whose images lie 9.6 Å apart. There, at one mean-value k-point, away from Γ, VASP relaxed 19 defect structures with PBEsol, and then, with r²SCAN, the best at each charge that the defect held. A relaxation stops, often at its first step in the second functional, once it is predicted to gain under 4 meV more in the first or 8 meV in the second, and that gain is counted. One that runs out of steps may have up to 50 meV left. The size correction (after Kumagai and Oba) uses a static permittivity of 7.7 to 10.5 by axis. Of three sites it is on the one that is lowest at a charge of −1, by 0.41 and 0.75 eV in PBEsol. Its other charges were started only there, and on another site its levels may differ. Of the five sites that O has, only three were calculated.", "The formation energies and levels are from single points in our DFT code with r²SCAN, at the same k-point, on the structures that VASP relaxed: the perfect cell's and the defect's at charges of +3, +2, +1, 0 and −1. The elements' energies are our DFT code's too, as the chemical potentials are. The structures, the spins, the orbitals that decide which states count and the relaxation that follows a capture are VASP's. So are r²SCAN's own gap and band edges above, and the energy by which the perfect crystal traps a carrier, which therefore compares only roughly with the energies here. Our DFT code holds the 4f electrons of Nd in the core too, with an f projector that was set by agreement with VASP.", "At a charge of −1, it has 1 S at 1.50 Å, where O had 1 S at 1.51 Å. At a charge of 0, with one unpaired electron and 72% of the atoms' spin on one N, it has 1 S at 1.58 Å, where O had 1 S at 1.51 Å. At a charge of +1, it has 1 O at 1.48 Å and 1 S at 1.58 Å, where O had 1 S at 1.51 Å, and lies 1.2 Å off the site, and 2 O atoms have moved 0.8 to 1.0 Å towards the defect's site. At a charge of +2, with one unpaired electron and 85% of the atoms' spin on one N and one O, it has 1 O at 1.33 Å and 1 S at 1.67 Å, where O had 1 S at 1.51 Å, and lies 1.5 Å off the site, and one O atom has moved 1.2 Å towards the defect's site. At a charge of +3, it has 1 O at 1.23 Å, where O had 1 S at 1.51 Å (of which 1 S is now 1.77 Å away), and lies 1.4 Å off the site, and one H atom has moved 1.4 Å off its site.", "At a charge of 0 the defect can capture an electron from the conduction-band bottom, which frees 4.56 eV. The atoms then move, by 3.2 amu^½ Å in mass-weighted distance, and give 1.40 eV to phonons, so the emission peaks at 3.16 eV. Of that relaxation, 0.38 eV is the correction for the cell's size, mostly for the ions' polarisation beyond it. The motion and its forces are only those within the cell. By the forces that set off that motion, the phonons' mean energy is 85 meV, and so the Huang–Rhys factor is 16. That makes the band 0.81 eV wide at half its height in the cold, and 0.84 eV at 300 K. The two states' parabolas cross 1.8 eV up, which is the classical barrier to capture without light. Any error in HSE06's gap passes into these energies. Stiff modes rule the phonons' mean energy, so the Huang–Rhys factor is a lower bound. The electron is taken from its band's edge, though by this method it first traps itself in this crystal, by 0.84 eV, which would lower the zero-phonon line by as much. In our tests in GaN, this method's emission peaks were 0.15 to 0.9 eV too low.", "H₂, N₂ and O₂ are taken as no richer than at 1000 K and 1 bar, and all else is at 0 K. With the Fermi level near enough to the valence-band top, or less than 0.98 eV below the conduction-band bottom, its energy is below zero, so it would form until it had pushed the Fermi level back.", "The level (+3/+2) lies inside r²SCAN's own valence band, and would leave the gap if it moved with that edge to HSE06's. By this method, the last hole at a charge of +3 is bound hardly more deeply, if at all, than one that traps itself in the perfect crystal, which gains 1.08 eV with its self-interaction avoided. So it may belong or pass to the host, and that charge may not be stable. The charge +1 came out stable by no more than this method's error, so it may not be stable at all. Only the nearest neighbours are listed, so longer bonds may be left out. HSE06 often makes so wide a gap too narrow, by a few tenths of an eV or, in the widest, by over 2 eV, so levels may lie further from one edge or both than is given, and one just inside the true gap may be missed. The edges' error also passes into the formation energies of charged states, and of those with a shallow or localised carrier.", "With two or more holes, this defect may have a lower structure than the search found, since the atoms around it can then bond or move in more ways than were tried. So the values that this is likeliest to change aren't given, and the others are for the structures that were found."]}, "run_times": {"this_property": ["Our DFT code, r²SCAN single point (32 atoms, 24 k-points): 28 s on 4 vCPUs (Intel Xeon).", "Our DFT code, HSE06 single point with band energies (32 atoms, 12 k-points, bands at 4 k-points): 2.2 min on 16 vCPUs (Intel Xeon).", "Our DFT code, r²SCAN single point with band energies (32 atoms, 56 k-points, bands at 4 k-points): 10 s on 16 vCPUs (Intel Xeon).", "Our DFT code, r²SCAN DFPT Γ-point phonons, permittivity and Born charges with their ground state (32 atoms, 24 k-points): 18 min on 16 vCPUs (Intel Xeon).", "pydefect, finite-size charge corrections, 24 runs: 2 to 5 s each on 4 vCPUs, summing to 65 s.", "Our DFT code, r²SCAN single point, 6 runs (128 atoms, 1 k-point): from 22 s to 70 s (charged cell) on 16 vCPUs (Intel Xeon), summing to 4.5 min.", "Its runs, timed or not, include those on the perfect crystal, and any on an element, but not those behind its hull of competing phases."]}}